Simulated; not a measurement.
{"layers_of": "MeCp", "formula": "C6H7", "series": "Only the coverage changes.", "abbreviations": {"MeCp": "methylcyclopentadienyl, C6H7"}, "face": "Rh(100)", "about": "Part of a network of reactions for the thermal atomic layer deposition of Rh on itself. The slab was cut from the crystal at rev-vdW-DF2's lattice (a = 3.811 Å), and is 7.6 Å thick, with its lowest 60% of atoms held. In rev-vdW-DF2 its surface energy is 14% above that of the lowest face that was tried, (111). In rev-vdW-DF2's tests of this slab with Cl, CO and an adatom, a finer k-mesh than the energies' moved an energy of adsorption by up to 0.01 eV (0.6%), a wider cell (where the site was the same) by 0.007 eV (0.4%), and more held layers by 0.02 eV (1.1%), where the percentages are of those energies' mean size.", "method": "Plane-wave PAW DFT in our DFT code. rev-vdW-DF2 made the structures and vibrations, from starts that learned potentials proposed, and r²SCAN+rVV10, optB88-vdW and RPBE are single points on those structures. optB88-vdW is close kin to rev-vdW-DF2, so their agreement shows little. RPBE has no dispersion, so it binds large fragments too weakly, to the slab and to each other. A star marks what is adsorbed. Energies are electronic, with no zero-point energy unless they say so. PET-MAD ran with D3 dispersion. The slab is Rh125, with its lowest 75 atoms held, in a cell of 1.82 nm² by 25 Å, with a dipole correction. Its k-mesh is 2×2 shifted for structures and 3×3 shifted for energies, which are extrapolated from a Gaussian smearing of 0.2 eV. Each energy had a search for lower electronic states. rev-vdW-DF2's also tested for a magnet, and the other methods have spin only where it found one. Each layer is the lowest that was found with every copy whole and touching the slab, and with no atom of the slab over about 1.8 Å from its site. It has to repeat with the cell, so an order that doesn't fit is missed. Copies may not come within bonding distance, of about 1.25 single bonds, except by metal, Si or B atoms, or as bare P. Nothing here tests a layer against breaking up, or against a compound of the film. The cell holds only a few copies, and some counts can't pack evenly in it. So where the binding jumps, and by how much, depends on the cell as well as on the ligand. ", "known_errors": ["Against 9 binding energies of H, O and small molecules on Ru, Rh and Ir, derived from measurements, the mean absolute error was 0.33 eV (29% of the mean size) in rev-vdW-DF2, 0.49 (43%) in r²SCAN+rVV10, 0.33 (29%) in optB88-vdW and 0.29 (25%) in RPBE. In rev-vdW-DF2, all of them were too strong. RPBE's error is mostly that of NH₃ and two alkanes, which it binds too weakly or not at all. In rev-vdW-DF2, 7 differences between them of over 0.2 eV (0.61 on average) were 25% off, and 100% had the right sign. So rev-vdW-DF2 missed our pass mark (0.2 eV and 25%, with differences under 50% off and 85% right in sign). Trends between faces are barely tested. No measured case had a halogen, a precursor or a large ligand, or was on Mo or a compound.", "Against the 7 densest layers seen in vacuum on Ru and Rh, the mean absolute error was 0.10 of a layer (17% of the mean size) in rev-vdW-DF2, 0.14 (23%) in r²SCAN+rVV10, 0.10 (17%) in optB88-vdW and 0.08 (14%) in RPBE. Ours end where one more molecule binds by under 30 kT, partly at assumed temperatures, and Cl's and Br's were 56% and 31% too dense in rev-vdW-DF2, though slow sticking may limit the measured ones. Against 2 measured falls of binding with coverage on Ru, the mean absolute error was 0.18 eV (41% of the mean size) in rev-vdW-DF2, 0.15 (34%) in r²SCAN+rVV10, 0.18 (40%) in optB88-vdW and 0.07 (16%) in RPBE. So rev-vdW-DF2 met our pass mark (20% in the layers, and 0.2 eV and 50% in the falls). No measured case was of a large ligand, or on Mo or a compound.", "For 42 random fragments and faces, a search twice as long from another seed differed by 0.010 eV a copy on average over 216 counts (4% of their mean change with coverage), and 0.24 at worst, where no atom of the slab had moved by over 0.8 Å. Where one had, it was 0.037 eV a copy on average over 69 counts (11% of their mean change with coverage), and 0.23 at worst.", "In 54 random cases with no spin in the narrower cells, VASP's r²SCAN+rVV10 gave the changes in a copy's mean energy with coverage within 0.011 eV of this program's on average (2.4% of their mean size), and 0.05 eV at worst."], "search": "At each count the learned potential PET-MAD began 64 to 96 relaxations, of ordered and random arrangements and of changes to the lowest. Another learned potential also ranked the lowest, with short anneals. DFT relaxed up to 5 of each count, and a lower one may exist.", "reaction": "6 CH4(g) → (MeCp)* + 8.5 H2(g)", "how_to_read": "A further copy's energy is the mean for those added since the row before. Structures have z from the clean slab's highest atom, and leave out H. Distances between copies leave out H.", "clean_face_in_rev-vdW-DF2": {"sides_Å": [[13.48, 0.0], [0.0, 13.48]], "repeats_of_its_smallest_cell": 25, "work_function_eV": 5.37, "highest_atoms_Å": "Rh 1.35 1.35 -1.83; Rh 1.35 4.04 -1.83; Rh 1.35 6.74 -1.83; Rh 1.35 9.43 -1.83; Rh 1.35 12.13 -1.83; Rh 4.04 1.35 -1.83; Rh 4.04 4.04 -1.83; Rh 4.04 6.74 -1.83; Rh 4.04 9.43 -1.83; Rh 4.04 12.13 -1.83; Rh 6.74 1.35 -1.83; Rh 6.74 4.04 -1.83; Rh 6.74 6.74 -1.83; Rh 6.74 9.43 -1.83; Rh 6.74 12.13 -1.83; Rh 9.43 1.35 -1.83; Rh 9.43 4.04 -1.83; Rh 9.43 6.74 -1.83; Rh 9.43 9.43 -1.83; Rh 9.43 12.13 -1.83; Rh 12.13 1.35 -1.83; Rh 12.13 4.04 -1.83; Rh 12.13 6.74 -1.83; Rh 12.13 9.43 -1.83; Rh 12.13 12.13 -1.83; Rh 0.00 0.00 0.00; Rh 0.00 2.70 0.00; Rh 0.00 5.39 0.00; Rh 0.00 8.09 0.00; Rh 0.00 10.78 0.00; Rh 2.69 0.00 0.00; Rh 2.69 2.70 0.00; Rh 2.70 5.39 0.00; Rh 2.70 8.09 0.00; Rh 2.69 10.78 0.00; Rh 5.39 0.00 0.00; Rh 5.39 2.70 0.00; Rh 5.39 5.39 0.00; Rh 5.39 8.09 0.00; Rh 5.39 10.78 0.00; Rh 8.09 0.00 0.00; Rh 8.09 2.70 0.00; Rh 8.09 5.39 0.00; Rh 8.09 8.09 0.00; Rh 8.09 10.78 0.00; Rh 10.78 0.00 0.00; Rh 10.78 2.70 0.00; Rh 10.78 5.39 0.00; Rh 10.78 8.09 0.00; Rh 10.78 10.78 0.00"}, "layers": [{"copies": 1, "per_nm²": 0.6, "each_further_copy_eV": {"rev-vdW-DF2": 3.56, "r²SCAN+rVV10": 4.02, "optB88-vdW": 3.64, "RPBE": 5.87, "range": "2.31 eV, 54% of their mean size (0.46 eV without RPBE)", "signs": "agree"}, "in_rev-vdW-DF2": {"copies_by_their_bonds": {"C to 1 Rh (×5)": 1}, "bonds_to_the_slab_Å": {"C–Rh": "2.13 to 2.31"}, "mean_bader_charge_e": -0.14, "work_function_eV": 4.81, "largest_move_of_a_slab_atom_Å": 0.13, "structure_Å": "C 1.42 8.67 2.90; C 2.71 8.94 2.16; C 3.26 10.31 2.04; C 4.74 10.20 2.01; C 5.07 8.76 2.05; C 3.82 8.02 2.12"}}, {"copies": 2, "per_nm²": 1.1, "each_further_copy_eV": {"rev-vdW-DF2": 3.64, "r²SCAN+rVV10": 4.09, "optB88-vdW": 3.71, "RPBE": 5.99, "range": "2.35 eV, 54% of their mean size (0.45 eV without RPBE)", "signs": "agree"}, "mean_of_all_copies_eV": {"rev-vdW-DF2": 3.6, "r²SCAN+rVV10": 4.05, "optB88-vdW": 3.68, "RPBE": 5.93}, "in_rev-vdW-DF2": {"copies_by_their_bonds": {"C to 1 Rh (×5)": 1, "C to 1 Rh (×4); C to 2 Rh": 1}, "bonds_to_the_slab_Å": {"C–Rh": "2.13 to 2.45"}, "to_the_nearest_other_copy_Å": "4.16", "mean_bader_charge_e": -0.19, "work_function_eV": 4.38, "largest_move_of_a_slab_atom_Å": 0.13, "structure_Å": "C 4.85 4.13 2.90; C 4.55 5.41 2.16; C 3.18 5.94 2.04; C 3.26 7.42 2.01; C 4.70 7.77 2.05; C 5.46 6.53 2.12; C 0.30 14.53 2.91; C 0.72 13.33 2.12; C -0.07 12.10 2.10; C 0.81 10.95 2.07; C 2.20 11.44 2.02; C 2.15 12.92 2.03"}}, {"copies": 3, "per_nm²": 1.7, "each_further_copy_eV": {"rev-vdW-DF2": 3.72, "r²SCAN+rVV10": 4.19, "optB88-vdW": 3.78, "RPBE": 6.13, "range": "2.41 eV, 54% of their mean size (0.47 eV without RPBE)", "signs": "agree"}, "mean_of_all_copies_eV": {"rev-vdW-DF2": 3.64, "r²SCAN+rVV10": 4.1, "optB88-vdW": 3.71, "RPBE": 6.0}, "in_rev-vdW-DF2": {"copies_by_their_bonds": {"C to 1 Rh (×5)": 3}, "bonds_to_the_slab_Å": {"C–Rh": "2.13 to 2.29"}, "to_the_nearest_other_copy_Å": "3.92 to 3.94", "mean_bader_charge_e": -0.24, "work_function_eV": 4.1, "largest_move_of_a_slab_atom_Å": 0.14, "structure_Å": "C 5.33 4.54 2.93; C 4.80 5.67 2.08; C 3.33 5.92 2.01; C 3.12 7.39 2.03; C 4.44 8.02 2.10; C 5.44 6.99 2.11; C -1.31 11.42 2.91; C -0.02 11.67 2.17; C 1.07 10.73 2.13; C 2.34 11.44 2.04; C 2.03 12.89 2.00; C 0.55 13.02 2.04; C 10.86 6.23 2.93; C 11.39 5.10 2.08; C 10.73 3.78 2.11; C 11.73 2.75 2.10; C 13.06 3.37 2.03; C 12.85 4.84 2.01"}}, {"copies": 4, "per_nm²": 2.2, "each_further_copy_eV": {"rev-vdW-DF2": 3.75, "r²SCAN+rVV10": 4.22, "optB88-vdW": 3.79, "RPBE": 6.23, "range": "2.48 eV, 55% of their mean size (0.47 eV without RPBE)", "signs": "agree"}, "mean_of_all_copies_eV": {"rev-vdW-DF2": 3.67, "r²SCAN+rVV10": 4.13, "optB88-vdW": 3.73, "RPBE": 6.06}, "in_rev-vdW-DF2": {"copies_by_their_bonds": {"C to 1 Rh (×5)": 4}, "bonds_to_the_slab_Å": {"C–Rh": "2.12 to 2.29"}, "to_the_nearest_other_copy_Å": "3.89", "mean_bader_charge_e": -0.27, "work_function_eV": 3.83, "largest_move_of_a_slab_atom_Å": 0.14, "structure_Å": "C 4.80 4.00 2.91; C 4.52 2.72 2.17; C 5.43 1.60 2.13; C 4.68 0.35 2.03; C 3.24 0.70 2.00; C 3.15 2.18 2.04; C 3.99 8.66 2.91; C 2.71 8.95 2.17; C 1.59 8.04 2.12; C 0.34 8.80 2.04; C 0.70 10.24 2.00; C 2.18 10.32 2.04; C 9.49 4.81 2.91; C 10.76 4.53 2.17; C 11.88 5.43 2.12; C 13.13 4.67 2.04; C 12.77 3.24 2.00; C 11.29 3.15 2.04; C 8.66 9.48 2.91; C 8.95 10.76 2.17; C 10.32 11.29 2.04; C 10.24 12.77 2.00; C 8.80 13.13 2.04; C 8.04 11.88 2.13"}}, {"copies": 5, "per_nm²": 2.8, "each_further_copy_eV": {"rev-vdW-DF2": 4.21, "r²SCAN+rVV10": 4.66, "optB88-vdW": 4.3, "RPBE": 7.33, "range": "3.12 eV, 61% of their mean size (0.45 eV without RPBE)", "signs": "agree"}, "mean_of_all_copies_eV": {"rev-vdW-DF2": 3.78, "r²SCAN+rVV10": 4.23, "optB88-vdW": 3.84, "RPBE": 6.31}, "in_rev-vdW-DF2": {"copies_by_their_bonds": {"C to 1 Rh (×4); C to 2 Rh": 5}, "bonds_to_the_slab_Å": {"C–Rh": "2.12 to 2.49"}, "to_the_nearest_other_copy_Å": "3.63", "mean_bader_charge_e": -0.31, "work_function_eV": 3.71, "largest_move_of_a_slab_atom_Å": 0.11, "structure_Å": "C 9.21 13.04 2.93; C 7.99 12.68 2.13; C 7.52 11.28 2.02; C 6.04 11.30 2.00; C 5.62 12.71 2.05; C 6.81 13.53 2.09; C 6.51 7.66 2.94; C 5.30 7.29 2.13; C 4.83 5.89 2.02; C 3.34 5.91 2.00; C 2.92 7.32 2.05; C 4.12 8.14 2.09; C 14.60 10.35 2.94; C 13.38 9.99 2.13; C 12.91 8.58 2.02; C 11.43 8.60 2.00; C 11.01 10.01 2.05; C 12.20 10.83 2.09; C 11.91 4.96 2.94; C 10.69 4.60 2.13; C 10.22 3.19 2.02; C 8.73 3.21 2.00; C 8.31 4.63 2.05; C 9.51 5.44 2.09; C 3.82 2.26 2.94; C 2.60 1.90 2.13; C 2.13 0.50 2.02; C 0.65 0.52 2.00; C 0.23 1.93 2.04; C 1.42 2.75 2.09"}}, {"copies": 6, "per_nm²": 3.3, "each_further_copy_eV": {"rev-vdW-DF2": 8.24, "r²SCAN+rVV10": 8.86, "optB88-vdW": 8.21, "RPBE": 10.88, "range": "2.67 eV, 30% of their mean size (0.65 eV without RPBE)", "signs": "agree"}, "mean_of_all_copies_eV": {"rev-vdW-DF2": 4.52, "r²SCAN+rVV10": 5.0, "optB88-vdW": 4.57, "RPBE": 7.07}, "in_rev-vdW-DF2": {"copies_by_their_bonds": {"C to 1 Rh (×5)": 3, "C to 1 Rh (×2)": 1, "C to 1 Rh (×2); C to 2 Rh (×3)": 1, "C to 1 Rh (×4); C to 2 Rh": 1}, "bonds_to_the_slab_Å": {"C–Rh": "2.06 to 2.50"}, "to_the_nearest_other_copy_Å": "2.61 to 3.30", "mean_bader_charge_e": -0.3, "work_function_eV": 3.7, "largest_move_of_a_slab_atom_Å": 0.38, "structure_Å": "C 8.13 2.86 3.26; C 7.36 3.42 2.07; C 7.54 4.90 1.97; C 6.22 5.53 2.06; C 5.22 4.51 2.09; C 5.86 3.20 2.03; C 1.06 8.30 2.89; C 2.33 8.61 2.16; C 3.48 7.74 2.12; C 4.71 8.53 2.03; C 4.29 9.95 2.05; C 2.82 9.99 1.98; C 10.20 6.36 5.03; C 9.78 7.21 3.87; C 10.62 7.97 3.04; C 9.83 8.67 2.07; C 8.43 8.31 2.33; C 8.44 7.44 3.45; C 14.38 13.62 3.01; C 13.39 12.96 2.08; C 13.38 11.48 2.03; C 12.02 11.01 1.97; C 11.14 12.17 1.96; C 11.97 13.36 1.99; C 14.86 4.42 2.90; C 13.55 4.35 2.16; C 12.56 5.39 2.11; C 11.23 4.78 1.99; C 11.42 3.31 1.96; C 12.87 3.07 2.01; C 4.58 12.93 3.04; C 5.77 12.63 2.17; C 6.50 11.33 2.13; C 7.94 11.60 1.98; C 8.10 13.06 1.98; C 6.78 13.65 2.01"}}], "denser_layers": "The search stopped once further copies bound over 3.5 eV more weakly than a lone one on PET-MAD. Beyond 5 in the cell further copies bind over 3.5 eV more weakly than a lone one in rev-vdW-DF2, so those rows are forced packings. A real layer may saturate well before that.", "whether_the_methods_agree_on_further_copies": {"margin_eV": 0.05, "on_each_member's_sign": {"agree": 6, "disagree": 0}, "on_each_pair's_order": {"agree": 14, "disagree": 0, "too_close_to_tell": 1}}, "run_times": ["a search for a fragment's layers with the learned potential PET-MAD (203 atoms): 4,334 s on 16 vCPUs (Intel Xeon).", "anneals by molecular dynamics, and relaxations with a learned potential, and not DFT, 6 runs (138 to 203 atoms): 114 to 149 s each on one shared H100.", "relaxations with a learned potential, and not DFT, 6 runs (138 to 203 atoms): 2 to 4 s each on one shared H100.", "rev-vdW-DF2 relaxation of a slab in our DFT code, 27 runs (125 to 203 atoms): 93 to 2,763 s each on 16 vCPUs (AMD EPYC, Intel Xeon).", "a run of our DFT code that needed more memory, 6 runs (125 to 190 atoms): 299 to 912 s each on 16 vCPUs (AMD EPYC, Intel Xeon).", "rev-vdW-DF2 single point on a slab in our DFT code, with a search for lower electronic states, 7 runs (125 to 203 atoms): 423 to 1,073 s each on 32 vCPUs (AMD EPYC, Intel Xeon).", "r²SCAN+rVV10 single point on a slab in our DFT code, with a search for lower electronic states, 6 runs (125 to 190 atoms): 503 to 950 s each on 16 vCPUs (AMD EPYC, Intel Xeon).", "optB88-vdW single point on a slab in our DFT code, with a search for lower electronic states, 6 runs (125 to 190 atoms): 151 to 349 s each on 16 vCPUs (AMD EPYC, Intel Xeon).", "RPBE single point on a slab in our DFT code, with a search for lower electronic states, 6 runs (125 to 190 atoms): 113 to 660 s each on 16 vCPUs (AMD EPYC, Intel Xeon).", "rev-vdW-DF2 single point on a slab in our DFT code, with a search for lower electronic states (125 atoms): 210 s on 16 vCPUs (Intel Xeon).", "r²SCAN+rVV10 single point on a slab in our DFT code, with a search for lower electronic states (203 atoms): 297 s on 32 vCPUs (AMD EPYC).", "optB88-vdW single point on a slab in our DFT code, with a search for lower electronic states (203 atoms): 284 s on 32 vCPUs (Intel Xeon).", "RPBE single point on a slab in our DFT code, with a search for lower electronic states (203 atoms): 110 s on 32 vCPUs (Intel Xeon)."]}